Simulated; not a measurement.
{"formula": "Ce2YN3", "space_group": "Immm", "property": "relaxed structure and formation energy", "method": {"name": "r²SCAN", "program": "dft", "known_error": "On compounds other than oxides and halides in our tests, it missed measured formation enthalpies by 0.06 eV per atom and volumes by 1.6% on average. Its competing phases and elements may have used any of our builds. Put on one zero, their energies agreed within 0.13 meV per atom in nine of ten, but about one magnetic run in fifty ended in another state."}, "notes": ["A learned potential took the relaxation's first steps, and DFT finished it. No distortion of lower symmetry was looked for, except any that an order of spins or orbitals brings, so the crystal may be unstable against one.", "The hull is built from a list of measured and predicted phases of these elements, in the same method. Most of those were relaxed by a learned potential and then loosely by DFT, which in a few left the potential's cell as it was.", "In our tests the cohesive energies of 22 transition metals missed by 0.4 eV per atom on average, and a compound carries its elements' errors in proportion.", "The states at the Fermi level are averaged over about 0.1 eV.", "A label such as N1 counts that element's sites, in the structure's order.", "The formation energy is relative to fcc Ce, hcp Y (ferromagnetic in r²SCAN, unlike the real metal; the moments lower that metal by about 40 meV per Y atom) and N₂ molecules.", "Our list of phases has no other structure of this formula, so none was compared.", "r²SCAN leaves the 4f electron of trivalent Ce at the Fermi level, which can make an insulator a metal. A partly filled 4f shell has several states in r²SCAN, and a calculation can end in one that is up to 0.1 eV per atom above the lowest.", "r²SCAN can give a metal moments that are too large, or that the real one lacks, and can choose the wrong order.", "The moment on Ce is the spin alone, without the orbital moment, which opposes the spin and is usually larger."], "caution": "Some of these results are doubtful; see the notes after them.", "values": {"formation_energy_eV_per_atom": -1.767, "energy_above_hull_meV_per_atom": 19, "cohesive_energy_eV_per_atom": 6.17, "band_gap_eV": 0.0, "states_at_fermi_level_per_eV_per_atom": 0.74, "unenhanced_sommerfeld_coefficient_mJ_per_K2_per_mol_of_atoms": 1.75, "density_g_per_cm3": 7.2, "volume_Å3_per_atom": 15.81, "magnetic_order": "ferromagnetic", "kind_of_order_is_decided_in_this_method": false, "net_moment_μB_per_formula_unit": 1.34, "dimensions_of_bonding": 3, "is_polar": false, "nearest_neighbours_Å": {"Y–N": 2.49, "Ce–N": 2.51}, "neighbours": {"Ce": "6 N (4 at 2.51 and 2 at 2.54 Å), 5 Y (4 at 3.55 and 1 at 3.56 Å) and 7 Ce at 3.55 Å [CeN₆ octahedron]", "Y": "6 N (4 at 2.49 and 2 at 2.51 Å), 10 Ce (8 at 3.55 and 2 at 3.56 Å) and 2 Y at 3.55 Å [YN₆ octahedron]", "N1": "2 Y at 2.51 Å and 4 Ce at 2.51 Å", "N2": "2 Y at 2.49 Å and 4 Ce (2 at 2.51 and 2 at 2.54 Å)"}, "lowest_mixture_of_other_formulas": [{"formula": "CeN", "space_group": "Fm-3m", "share_of_atoms": 0.667, "formation_energy_eV_per_atom": -1.7, "structure_is_from": "the Materials Project"}, {"formula": "YN", "space_group": "Fm-3m", "share_of_atoms": 0.333, "formation_energy_eV_per_atom": -1.959, "structure_is_from": "the Materials Project"}], "energy_above_that_mixture_meV_per_atom": 19}, "structure": {"cell": {"a": 3.548, "b": 5.015, "c": 10.665}, "sites": [["Ce", "4i", 0, 0, 0.3337], ["Y", "2a", 0, 0, 0], ["N", "2d", 0.5, 0, 0.5], ["N", "4j", 0.5, 0, 0.1634]], "relaxed_in": "r²SCAN", "before_relaxation": {"source": "a calculated one from the Alexandria database", "space_group": "Immm", "cell": {"a": 3.54, "b": 5.001, "c": 10.627}, "sites": [["Ce", "4i", 0, 0, 0.3335], ["Y", "2a", 0, 0, 0], ["N", "2d", 0.5, 0, 0.5], ["N", "4j", 0.5, 0, 0.1664]]}}, "notes_on_the_results": {"notes": ["Another state ties with parallel spins, which are shown by convention.", "Through its 6 N, Ce shares edges with 7 Ce and 5 Y, and corners with 4 Ce (Ce–N–Ce 179 to 180°) and 2 Y. Through its 6 N, Y shares edges with 10 Ce and 2 Y, and corners with 4 Ce and 2 Y (Y–N–Y 180°).", "The magnetic order is undecided, since the lowest states are too close to rank with confidence."]}, "run_times": {"relaxation_and_ground_state": ["The learned potential PET-MAD, first guess at the structure, which DFT may not use (6 atoms): 11 s on 4 vCPUs (Intel Xeon).", "r²SCAN single point, 11 runs: from 4 s (6 atoms, 320 k-points, light settings) to 19 s (6 atoms, 960 k-points, spin-polarised) on 4 vCPUs (AMD EPYC), summing to 1.7 min.", "r²SCAN single point, 10 runs (spin-polarised): from 7 s (12 atoms, 240 k-points, light settings) to 25 s (12 atoms, 512 k-points) on 16 vCPUs, summing to 2.2 min.", "r²SCAN relaxation (6 atoms, 432 k-points, spin-polarised, 5 steps): 11 s on 16 vCPUs (Intel Xeon).", "r²SCAN single point with band energies (6 atoms, 1,024 k-points, bands at 408 k-points, spin-polarised): 27 s on 16 vCPUs (AMD EPYC).", "Together these used 53 vCPU-minutes."]}}